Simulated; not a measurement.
{"formula": "TaMn2", "space_group": "Cmcm", "property": "relaxed structure and ground state", "method": {"name": "B3LYP", "program": "dft", "in_general": "The crystal is relaxed with density functional theory in a plane-wave PAW code, using B3LYP, a hybrid functional that was fitted to molecules, with a fifth of exact exchange, with spin. DFT starts from a learned potential's guess (PET-MAD or PET-OMat) where that lies near the starting structure, and from the starting structure too where the guess goes far. A few collinear magnetic orders are tried wherever a moment survives, and the relaxation keeps the starting symmetry unless such an order lowers it. All this is at 0 K, for perfectly ordered crystals, without zero-point energy, spin–orbit coupling, a Hubbard U or long-range dispersion forces. Here r²SCAN relaxes each crystal first and searches its magnetic orders. B3LYP then relaxes it again on a coarser k-mesh, and its energy is corrected to the usual mesh by the change that r²SCAN shows between the two. In HSE06, where we tested it, that leaves an error of about 2 meV per atom in an insulator, and up to 20 in a metal. Where both functionals give a crystal no moments and a gap of over 0.15 eV, and r²SCAN shows that the coarser mesh displaces its structure, that is corrected in the same way.", "caveats": ["In a magnetic alloy or element, B3LYP has several states of the d orbitals, and one of lower symmetry may lie below this one. In our tests in HSE06 one did in four of eight such metals, by 0.04 to 0.21 eV per atom. Opposed spins can themselves lower the symmetry and reach such a state, so the difference between the two orders may be off by as much."]}, "notes": ["In a magnetic alloy or element, B3LYP has several states of the d orbitals, and one of lower symmetry may lie below this one. In our tests in HSE06 one did in four of eight such metals, by 0.04 to 0.21 eV per atom. Opposed spins can themselves lower the symmetry and reach such a state, so the difference between the two orders may be off by as much.", "B3LYP began from r²SCAN's result, and ran on a coarser k-mesh. Its energy is corrected to the usual mesh by the change that r²SCAN shows between the two, which in a metal leaves it uncertain by 5 to 20 meV per atom."], "structure": {"cell": {"a": 5.257, "b": 8.846, "c": 8.238}, "sites": [["Ta", "8f", 0, 0.3487, 0.0735], ["Mn", "4a", 0, 0, 0], ["Mn", "4c", 0, 0.8291, 0.25], ["Mn", "8g", 0.2464, 0.5925, 0.25]], "relaxed_in": "B3LYP", "starting_structure": "a calculated one from the Materials Project", "before_relaxation": {"space_group": "P6_3/mmc", "cell": {"a": 4.952, "c": 7.869}, "sites": [["Ta", "4f", "1/3", "2/3", 0.0603], ["Mn", "2a", 0, 0, 0], ["Mn", "6h", 0.8301, 0.6602, 0.25]]}}, "values": {"volume_Å3_per_atom": 15.96, "density_g_per_cm3": 10.08, "formation_energy_eV_per_atom": 0.095, "band_gap_eV": 0.0, "magnetic_order": "antiferromagnetic", "net_spin_moment_μB_per_formula_unit": 0.0, "largest_atomic_spin_moment_μB": 3.62}, "notes_on_the_results": {"notes": ["Relaxed TaMn₂: space group Cmcm, 12 atoms in the primitive cell, 15.96 Å³ per atom, 10.08 g/cm³", "The crystal began in space group P6_3/mmc with 12 atoms in the primitive cell, and lost some of that symmetry.", "Neighbours: Ta has 12 Mn at 2.91 to 3.14 Å and 4 Ta (1 at 2.91, 1 at 2.94 and 2 at 3.38 Å). Mn1 has 6 Mn (2 at 2.55 and 4 at 2.59 Å) and 6 Ta (4 at 3.01 and 2 at 3.14 Å) [icosahedron]. Mn2 has 6 Mn (2 at 2.46, 2 at 2.55 and 2 at 2.68 Å) and 6 Ta (4 at 3.01 and 2 at 3.09 Å) [icosahedron]. Mn3 has 6 Mn at 2.46 to 2.68 Å and 6 Ta (2 at 2.91, 2 at 3.00 and 2 at 3.01 Å) [icosahedron].", "Formation energy: 0.095 eV per atom, from bcc Ta (space group Im-3m) and antiferromagnetic δ-Mn (space group Im-3m, not its usual form).", "Magnetism: antiferromagnetic, with no net moment. Spins are opposed in all of the Mn2–Mn3 pairs at 2.46 Å and in all of the Mn1–Mn2 pairs at 2.55 Å. The moments within atomic spheres, whose radii are about 0.4 of each atom's shortest bond and so grow with it, are Ta 0.06 and −0.02; Mn1 ±3.61; Mn2 ±3.55; Mn3 ±3.57 μB. r²SCAN searched the magnetic orders from 40 collinear starts, and its best whose large Mn spins aren't parallel was then relaxed in B3LYP too. In B3LYP that lies 313 meV per Mn below the state whose large Mn spins are parallel, give or take 30 on these k-meshes. In r²SCAN itself, the best order with opposed spins lies 90 meV per Mn below parallel spins.", "r²SCAN had relaxed the crystal to 14.25 Å³ per atom.", "Band gap (B3LYP): none, so it is a metal."]}, "run_times": {"this_calculation": ["r²SCAN single point, 6 runs (12 atoms, spin-polarised): from 16 s (75 k-points) to 36 s (240 k-points, light settings) on 4 vCPUs (AMD EPYC), summing to 2.5 min.", "r²SCAN single point (12 atoms, 245 k-points, spin-polarised, light settings): 1.8 min on 16 vCPUs (Intel Xeon).", "r²SCAN relaxation, 7 runs (spin-polarised): from 15 s (12 atoms, 320 k-points, 8 steps) to 1.8 min (12 atoms, 320 k-points, 10 steps) on 16 vCPUs, summing to 5.0 min.", "r²SCAN single point, 22 runs (12 atoms): from 5 s (245 k-points, light settings) to 32 s (245 k-points, spin-polarised, light settings) on 4 vCPUs, summing to 6.8 min.", "r²SCAN single point, 25 runs (spin-polarised): from 9 s (12 atoms, 700 k-points) to 54 s (24 atoms, 120 k-points, light settings) on 16 vCPUs, summing to 11 min.", "B3LYP single point, 2 runs (24 atoms, 54 k-points, spin-polarised): 19 to 70 min each on 32 vCPUs.", "B3LYP single point, 2 runs (12 atoms, 108 k-points, spin-polarised): 4.3 to 5.7 min each on 16 vCPUs (AMD EPYC).", "B3LYP relaxation (24 atoms, 54 k-points, spin-polarised, 7 steps): 93 min on 32 vCPUs (AMD EPYC).", "B3LYP relaxation (12 atoms, 108 k-points, spin-polarised, 6 steps): 25 min on 16 vCPUs (AMD EPYC).", "Together these used 111 vCPU-hours."]}}